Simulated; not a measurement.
{"formula": "LaCuMgFeO6", "space_group": "Pc", "property": "refractive index and optical absorption", "method": {"name": "r²SCAN+U by independent particles, moved to HSE06's gap, without excitons, local fields, phonons or spin–orbit coupling", "program": "dft", "known_error": "We have no test on magnets, and in our tests on 54 other crystals with direct gaps over 1.2 eV, it missed the refractive index measured below the gap by 3% on average."}, "notes": ["HSE06 can hold up moments and open a false gap in a compound that is really a metal, as many with one d electron or a mixed valence are.", "The onsets share the error of HSE06's gap. In our tests on 44 magnetic insulators of 3d metals, HSE06 missed the measured gap, mostly an edge of absorption, by 0.7 eV on average, and was usually too wide.", "The remaining notes are on the crystal's structure and ground state.", "r²SCAN binds monovalent Cu in oxides too weakly against divalent Cu and the metal, by about 0.1 eV for each Cu atom in our test against measurement. So it makes Cu₂O unstable against CuO and Cu, though the real one is stable.", "In our tests on oxides, the gap in r²SCAN with a U missed measured ones by 0.5 eV on average, and was about as often too wide as too narrow.", "r²SCAN+U can choose the wrong magnetic order, or give one to a crystal that really has none."], "caution": "Some of these results are doubtful; see the notes after them.", "structure": {"cell": {"a": 5.151, "b": 5.313, "c": 9.404, "beta": 120.82}, "sites": [["La", "2a", 0, 0.2111, 0], ["Cu", "2a", 0.2471, 0.2445, 0.7509], ["Mg", "2a", 0.4349, 0.3065, 0.4888], ["Fe", "2a", 0.7262, 0.2595, 0.2488], ["O", "2a", 0.0447, 0.4784, 0.8111], ["O", "2a", 0.0997, 0.0441, 0.3033], ["O", "2a", 0.3968, 0.501, 0.1841], ["O", "2a", 0.4622, 0.0475, 0.6792], ["O", "2a", 0.5848, 0.2942, 0.028], ["O", "2a", 0.802, 0.2384, 0.4601]], "relaxed_in": "r²SCAN+U (U = 2.5 eV on Fe)", "starting_structure": "a calculated one from the Alexandria database"}, "values": {"refractive_index_at_long_wavelengths": 3.17, "electronic_permittivity": 10.1, "refractive_index_at_589_nm": 3.41, "refractive_index_at_589_nm_by_polarisation": {"perpendicular to the ab plane": 2.5, "along b": 3.87, "along a": 3.75}, "birefringence_at_long_wavelengths": 0.333, "birefringence_at_589_nm": 1.373, "abbe_number": null, "onset_of_direct_absorption_at_1_per_μm_eV": 1.12, "onset_above_band_gap_eV": 0.02, "onset_of_direct_absorption_at_10_per_μm_eV": 1.51, "direct_absorption_at_589_nm_per_μm": 40, "efficiency_of_an_ideal_solar_cell_0.5_μm_thick_by_direct_absorption_percent": 32.2}, "ground_state": {"method": "r²SCAN+U", "program": "dft", "energy_above_hull_meV_per_atom": 128, "magnetic_order": "antiferromagnetic"}, "notes_on_the_results": {"notes": ["Every transition is moved up by 0.87 eV, which makes the least direct gap 1.09 eV, as in HSE06. That is also its band gap.", "The transition across r²SCAN+U's least direct gap is forbidden or nearly so: its Kane energy 2|p|²/m is under 0.01 eV. No transition at that point up to 3.0 eV higher has a mean Kane energy of 1 eV.", "Some polarisation reaches 1 per μm at 1.10 eV, and at 1.29 eV all of them do, a spread of 0.19 eV. The first polarisation lies at 49° from c and the last at 12° from a, 84° apart.", "Up to 8 eV, the mean ε₂, smoothed, has a peak of 12 at 2.1 eV.", "Light of 589 nm lies above the direct gap, so the index there is the real part of a complex one, which we haven't tested and which can change fast with the wavelength. The mean index doesn't rise from 656 nm to 486, where it is 4.03 and 3.04, so it has no Abbe number.", "Sunlight (AM1.5G) offers 44.4 mA/cm² above the band gap of 1.09 eV, of which a film 500 nm thick on a mirror, with no reflection at its front, absorbs 43.8. With only the radiative loss of a perfect absorber with that gap, a film's efficiency would be 32.2%. That is as uncertain as the absorption near the edge.", "The shift exceeds the gap that it corrects, so the strength of the absorption near the edge is uncertain. Where that absorption is strong, the index is uncertain too, even at long wavelengths. In a magnet one shift for all transitions is crude, and those within an ion's own shell, which colour many such crystals, are missing. r²SCAN+U misplaces the f levels of La, so the transitions from or to them are unreliable."]}, "run_times": {"this_property": ["HSE06 single point (40 atoms, 16 k-points, spin-polarised): 3.0 min on 16 vCPUs (AMD EPYC).", "r²SCAN+U single point with independent-particle optics, 2 runs (40 atoms, 200 k-points, spin-polarised): 5.0 min (1 k-point for the optics, 113 empty bands) and 3.0 h (171 empty bands) on 16 vCPUs (AMD EPYC).", "Together these used 50 vCPU-hours."]}}